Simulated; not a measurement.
{"formula": "Ba2AlGeP", "space_group": "P2_1/m", "property": "lattice thermal conductivity", "of": {"temperature_K": 300}, "method": {"name": "the phonons' Boltzmann equation with three-phonon, four-phonon and isotope scattering, and wave-like tunnelling between branches, on forces from r²SCAN+rVV10", "program": "The DFT code, phono3py 4.13 and FourPhonon 1.3, with our own scripts for the force constants", "known_error": "In our test of r²SCAN near 300 K on 44 crystals that are bonded in three dimensions, it lay typically 13% above single crystals' measured values and 50% above polycrystals', and one in ten was off by a factor of 2."}, "notes": ["The crystal is taken as perfectly ordered, and any mixing of its elements on one kind of site, as in a solid solution, would usually lower the conductivity, and greatly if their masses differ widely.", "The conductivity is a mean over directions, for the perfect lattice as it is at 0 K, whether or not that survives to this temperature.", "The force constants were fitted to the forces in 142 randomly displaced supercells, with Born charges found by perturbation theory with r²SCAN.", "The strongest bonds set the cubic forces' share, which says little of a loosely held atom.", "The carriers' medians are weighted by the heat that each mode carries, and that of the free path needn't be the product of the other two. These medians follow whichever modes still carry the heat, so more scattering can raise them.", "The carriers' speed along a direction is only its part that way, and the figures that name no direction are of the mean.", "Branches are counted from the lowest at each wavevector.", "The phonons' mesh has 945 wavevectors, and a listed mode's share of the heat is that of all its equivalent wavevectors together. The modes nearest Γ also stand for the longer waves that the mesh misses, so their shares, and those of the lowest frequencies, depend on the mesh.", "Tunnelling between branches is in the conductivity, and is left out of the shares of the heat and of the medians.", "An element's sites are numbered in the order in which the structure lists them.", "Wavevectors q are in the reciprocal axes of the conventional cell."], "caution": "The crystal's structure or ground state is in some doubt; see the notes after the results.", "structure": {"cell": {"a": 7.861, "b": 4.367, "c": 9.883, "beta": 107.35}, "sites": [["Ba", "2e", 0.1892, 0.25, 0.4061], ["Ba", "2e", 0.2298, 0.25, 0.9568], ["Al", "2e", 0.5168, 0.25, 0.7373], ["Ge", "2e", 0.6591, 0.25, 0.2999], ["P", "2e", 0.8207, 0.25, 0.8242]], "relaxed_in": "r²SCAN+rVV10", "starting_structure": "a calculated one from the Alexandria database"}, "values": {"conductivity_W_per_m_K": 2.3, "conductivity_by_axis_W_per_m_K": {"a": 1.4, "b": 3.8, "c": 1.5}, "principal_conductivities_W_per_m_K": [1.4, 1.6, 3.8], "isotopically_pure_conductivity_W_per_m_K": 2.3, "conductivity_in_100_nm_grains_W_per_m_K": 1.6, "conductivity_by_axis_within_one_100_nm_grain_W_per_m_K": {"a": 0.89, "b": 2.8, "c": 0.99}, "frequency_below_which_heat_is_carried_in_100_nm_grains_cm-1": {"50%": 52, "90%": 117}, "percent_of_heat_by_the_lowest_three_branches_in_100_nm_grains": 49, "lattice_thermal_diffusivity_mm2_per_s": 1.9, "isochoric_heat_capacity_MJ_per_m3_K": 1.2, "heat_carriers": {"median_free_path_nm": 24, "median_speed_km_per_s": 1.8, "median_lifetime_ps": 13, "percent_of_heat_capacity_that_carries_half_the_heat": 1.6}, "heat_carriers_along_the_best_direction": {"median_speed_km_per_s": 1.5, "median_lifetime_ps": 10, "percent_of_heat_capacity_that_carries_half_the_heat": 2.3}, "heat_carriers_along_the_worst_direction": {"median_speed_km_per_s": 1.2, "median_lifetime_ps": 20, "percent_of_heat_capacity_that_carries_half_the_heat": 0.36}, "frequency_below_which_heat_is_carried_cm-1": {"50%": 36, "90%": 103}, "percent_of_heat_by_frequency_cm-1": {"0 to 20": 20, "20 to 40": 34, "40 to 60": 15, "60 to 80": 13, "80 to 100": 7, "100 to 120": 6, "120 to 140": 2, "over 140": 4}, "percent_of_heat_by_branch": {"1": 20, "2": 20, "3": 23, "4": 5, "5": 6, "6": 4, "7 to 30": 23}, "modes_that_carry_the_most_heat": [{"branch": 3, "at": "q = (1/9, 1/15, 0)", "equivalent_wavevectors": 4, "frequency_cm-1": 26, "speed_km_per_s": 3.8, "lifetime_ps": 53, "percent_of_heat": 3.1}, {"branch": 3, "at": "q = (0, 1/15, 0)", "equivalent_wavevectors": 2, "frequency_cm-1": 22, "speed_km_per_s": 4.2, "lifetime_ps": 67, "percent_of_heat": 3.0}, {"branch": 2, "at": "q = (1/9, 0, 0)", "equivalent_wavevectors": 2, "frequency_cm-1": 10, "speed_km_per_s": 2.1, "lifetime_ps": 210, "percent_of_heat": 2.0}, {"branch": 3, "at": "q = (0, 0, 1/7)", "equivalent_wavevectors": 2, "frequency_cm-1": 18, "speed_km_per_s": 3.6, "lifetime_ps": 66, "percent_of_heat": 1.9}, {"branch": 1, "at": "q = (0, 1/15, 0)", "equivalent_wavevectors": 2, "frequency_cm-1": 9, "speed_km_per_s": 2.0, "lifetime_ps": 190, "percent_of_heat": 1.9}, {"branch": 2, "at": "q = (0, 1/15, 1/7)", "equivalent_wavevectors": 4, "frequency_cm-1": 16, "speed_km_per_s": 2.3, "lifetime_ps": 84, "percent_of_heat": 1.8}, {"branch": 1, "at": "q = (1/9, 0, 0)", "equivalent_wavevectors": 2, "frequency_cm-1": 9, "speed_km_per_s": 1.7, "lifetime_ps": 260, "percent_of_heat": 1.7}, {"branch": 1, "at": "q = (0, 0, 1/7)", "equivalent_wavevectors": 2, "frequency_cm-1": 9, "speed_km_per_s": 2.1, "lifetime_ps": 130, "percent_of_heat": 1.4}], "heat_capacity_weighted_anharmonic_linewidth_percent_of_frequency": 1.6, "cubic_forces_at_classical_thermal_displacements_percent_of_harmonic": 20, "four_phonon_percent_of_heat_carrying_phonons_scattering": 11, "tunnelling_percent_of_conductivity": 3}, "ground_state": {"method": "r²SCAN+rVV10", "program": "dft", "energy_above_hull_meV_per_atom": 50, "magnetic_order": "none"}, "notes_on_the_results": {"notes": ["The direction of the lowest principal value lies 31° from a.", "The conductivity would be 15% higher without four-phonon scattering, and 4% lower in the relaxation-time approximation.", "Our own correction for the longest sound waves, which phono3py's mesh samples poorly, gives 11% of the conductivity.", "The grains' walls are taken to scatter every phonon. The conductivity in grains includes 0.07 W/(m K) of tunnelling, which was calculated again with the walls' scattering added to the modes' widths. The values by axis within one grain include tunnelling.", "Tunnelling isn't calculated again for the mean values without four-phonon scattering and with one isotope of each element, but is held at 0.07 W/(m K).", "By the fitted force constants, the lowest optical mode at Γ is 50 cm⁻¹, moving the atoms mostly along b, with 81% of its kinetic energy on Ba (45% on Ba2 and 37% on Ba1); and the lowest mode of the waves that double the cell, at q = (1/2, 0, 1/2), is 24 cm⁻¹, with 74% of its kinetic energy on Ba (46% on Ba1 and 28% on Ba2) and 13% on Ge. Under 40 cm⁻¹ the fit can be off by tens of cm⁻¹, and can hide a weak instability. A mode can be low because its atoms are heavy, so these shares needn't show which atom is held most loosely.", "A separate calculation of its harmonic spectrum, by frozen waves, found no imaginary mode at its own wavevectors.", "The remaining notes are on the crystal's structure and ground state.", "In r²SCAN+rVV10, a gap as narrow as this crystal's is often half the real one, or less."]}, "run_times": {"this_property": ["Drawing of randomly displaced supercells: 2 s on 4 vCPUs (AMD EPYC).", "r²SCAN+rVV10 single point, 146 runs: from 15 s (50 atoms, 12 k-points) to 60 s (50 atoms, 40 k-points) on 16 vCPUs, summing to 66 min.", "r²SCAN DFPT permittivity and Born charges with their ground state (10 atoms, 120 k-points, 320-point k-mesh for the density and further k-points of its own for the field's response): 2.1 min on 16 vCPUs (AMD EPYC).", "phono3py and FourPhonon, phonon Boltzmann transport with three-phonon scattering and randomly sampled four-phonon processes, after a fit of force constants to given forces (10 atoms, 945 three-phonon q-points): 5.5 min on 16 vCPUs (AMD EPYC).", "Together these used 20 vCPU-hours."]}}